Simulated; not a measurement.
{"formula": "KN2SO2F5", "space_group": "P2_1/m", "property": "large polarons", "method": {"name": "r²SCAN+rVV10, by Fröhlich's model and Feynman's solution of it, from the band masses, the Born charges and the vibrations at Γ, with the response to a field in r²SCAN", "program": "dft", "known_error": "In our tests on six simple semiconductors and halides, the electrons' coupling lay within 20% of the value that follows from measurements in five (listed by Devreese, arXiv:cond-mat/0004497) and was half of it in CuCl (whose measured phonon we took from memory), and holes, edges of d or f bands and compounds of Pb, Bi or Po weren't tested."}, "notes": ["Masses are in electron masses, at the polar phonons' energy from each band edge, and α is the Fröhlich coupling. The model leaves out short-range forces, which can trap a carrier whatever its α.", "Here k is in the reciprocal vectors of the cell that is given.", "The remaining notes are on the crystal's structure and ground state.", "The gap in r²SCAN+rVV10 is typically 20 to 30% too narrow, by our tests."], "caution": "Some of these results are doubtful; see the notes after them.", "values": {"electron_frohlich_coupling": null, "electron_polaron_binding_meV": null, "electron_polaron_mass_m_e": null, "hole_frohlich_coupling": null, "hole_polaron_binding_meV": null, "hole_polaron_mass_m_e": null, "mean_longitudinal_polar_phonon_meV": null}, "structure": {"cell": {"a": 5.091, "b": 5.287, "c": 10.544, "beta": 101.68}, "sites": [["K", "2e", 0.0386, 0.25, 0.1545], ["N", "2e", 0.297, 0.25, 0.8305], ["N", "2e", 0.515, 0.25, 0.9227], ["S", "2e", 0.3283, 0.25, 0.6729], ["O", "2e", 0.4705, 0.25, 0.0352], ["O", "2e", 0.7504, 0.25, 0.9053], ["F", "2e", 0.3313, 0.25, 0.5224], ["F", "4f", 0.0993, 0.0368, 0.643], ["F", "4f", 0.4471, 0.5318, 0.3118]], "relaxed_in": "r²SCAN+rVV10", "starting_structure": "a measured one from the Crystallography Open Database"}, "ground_state": {"method": "r²SCAN+rVV10", "program": "dft", "energy_above_hull_meV_per_atom": 296, "magnetic_order": "none"}, "notes_on_the_results": {"notes": ["A vibration at Γ is imaginary, at 30i cm⁻¹, so the crystal would distort. That vibration's kinetic energy is 95% F.", "ε∞ is 2.22. What follows is for the undistorted crystal, and leaves out any vibration that stays imaginary with the long wave's own field. By the others, 1/ε∞ − 1/ε₀, as a mean over directions, is 0.229. The longitudinal polar modes that screen most lie between 13 and 107 meV. One mean stands for them only roughly. Of all this, only ε∞ counts as a value.", "Electrons, at a point near k = (0, 0.31, 0): the conductivity mass is 3.3, and α uses ⟨√m⟩² = 3.5. Summed over the polar modes, α is 8.92, and with a mean phonon of 39 meV the length √(ħ/2mω) is 5.3 Å. The polaron is bound by 443 meV, and its mass is 280. By direction and band, the masses run from about 2.3 to 7.9 or more, so one mass stands for them only roughly. The polaron's binding and mass are unsure, since so strongly coupled a carrier may well trap itself and hop, which a large polaron's model doesn't describe. None of these numbers for the electrons counts as a value, since the crystal would distort.", "Holes, at a point near k = (0.5, 0.39, −0.17): their bands are flat in some direction, so they have no mass, and the model doesn't apply."]}, "run_times": {"this_property": ["r²SCAN+rVV10 finite-difference Γ-point phonons with their ground state (22 atoms, 36 k-points): 3.9 min on 16 vCPUs (Intel Xeon).", "r²SCAN DFPT permittivity and Born charges with their ground state (22 atoms, 36 k-points, further k-points of its own for the field's response): 23 s on 16 vCPUs (AMD EPYC).", "r²SCAN+rVV10 single point with band energies, 2 runs (22 atoms, 36 k-points): 15 s (bands at 197 k-points) and 29 s (bands at 393 k-points) on 16 vCPUs.", "r²SCAN+rVV10 single point with band energies, 2 runs (22 atoms, 36 k-points, bands at 1 k-point): 14 to 16 s each on 4 vCPUs (Intel Xeon).", "Together these used 82 vCPU-minutes."]}}